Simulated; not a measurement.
{"formula": "KLaPuBr6", "space_group": "P-31c", "property": "refractive index and optical absorption", "method": {"name": "r²SCAN+rVV10 by independent particles, moved to HSE06's gap, without excitons, local fields, phonons or spin–orbit coupling", "program": "dft", "known_error": "In our test on PbTe, whose gap spin–orbit coupling nearly closes, this method falsely made it a solar cell of 28% efficiency."}, "notes": ["Spin–orbit coupling, which is left out, splits a partly filled f shell, and may change the gap and this spectrum markedly.", "The onsets share the error of HSE06's gap. We have no test on such magnets, and in our tests on four magnetic dioxides of actinides HSE06 missed the measured gap by 0.3 eV on average.", "The remaining notes are on the crystal's structure and ground state.", "A partly filled 5f shell has several states in r²SCAN, and a calculation can end in one that is up to 0.1 eV per atom above the lowest, with another gap and another ranking of the magnetic orders.", "r²SCAN puts the filled 5f levels of plutonium too high and the empty ones too low, so the real gap may be much wider than r²SCAN's, as it was by 1.5 to 2 eV in our tests of three dioxides.", "The ground state's two gaps alone don't show whether spin–orbit coupling has inverted the bands.", "With spin–orbit coupling a gap in r²SCAN+rVV10 is usually too narrow, unless the bands are inverted, so it needn't be nearer the real one than the gap without.", "r²SCAN+rVV10 can choose the wrong magnetic order, or give one to a crystal that really has none."], "caution": "Some of these results are doubtful; see the notes after them.", "structure": {"cell": {"a": 7.667, "c": 13.433}, "sites": [["K", "2b", 0, 0, 0], ["La", "2c", "1/3", "2/3", 0.25], ["Pu", "2d", "2/3", "1/3", 0.25], ["Br", "12i", 0.0023, 0.3614, 0.1262]], "relaxed_in": "r²SCAN+rVV10", "starting_structure": "a calculated one from the Alexandria database"}, "values": {"refractive_index_at_long_wavelengths": 1.94, "electronic_permittivity": 3.77, "refractive_index_at_589_nm": 1.85, "refractive_index_at_589_nm_by_polarisation": {"across c": 1.92, "along c": 1.79}, "birefringence_at_long_wavelengths": 0.228, "birefringence_at_589_nm": 0.137, "abbe_number": null, "onset_of_direct_absorption_at_1_per_μm_eV": 1.54, "onset_above_band_gap_eV": 0.01, "onset_of_direct_absorption_at_10_per_μm_eV": 1.59, "direct_absorption_at_589_nm_per_μm": 12, "efficiency_of_an_ideal_solar_cell_0.5_μm_thick_by_direct_absorption_percent": 29.9}, "ground_state": {"method": "r²SCAN+rVV10", "program": "dft", "energy_above_hull_meV_per_atom": 70, "magnetic_order": "ferromagnetic", "kind_of_order_is_decided_in_this_method": false}, "notes_on_the_results": {"notes": ["Spin–orbit coupling takes much of r²SCAN+rVV10's gap, so this spectrum, which lacks it, may be far from the real one.", "Every transition is moved up by 1.02 eV, which makes the least direct gap 1.54 eV, as in HSE06. That is also its band gap, to within 0.02 eV.", "The transition across r²SCAN+rVV10's least direct gap, at M, is weak: its Kane energy 2|p|²/m is 0.02 eV, as a mean over polarisations (0.02 across c and 0.00 along c). Several states lie at each end, and the Kane energy is summed over those at one end. No transition at that point up to 3.0 eV higher has a mean Kane energy of 1 eV. But absorption is strong just above that gap, so the transition across the least direct gap doesn't describe the edge.", "The polarisations' onsets lie close together: their spread, from where one reaches 1 per μm to where all do, is 0.02 eV.", "Up to 9 eV, the mean ε₂, smoothed by 0.1 eV, has 5 peaks, of which the lowest in energy and the most prominent are 2.0 at 1.7 eV, 2.6 at 2.2 eV, 4.0 at 6.7 eV and 4.9 at 8.6 eV.", "Light of 589 nm lies above the direct gap, so the index there is the real part of a complex one, which we haven't tested and which can change fast with the wavelength. The mean index doesn't rise from 656 nm to 486, where it is 2.21 and 1.75, so it has no Abbe number.", "Sunlight (AM1.5G) offers 27.9 mA/cm² above the band gap of 1.53 eV, of which a film 500 nm thick on a mirror, with no reflection at its front, absorbs 26.4. With only the radiative loss of a perfect absorber with that gap, a film's efficiency would be 29.9%. That is as uncertain as the absorption near the edge.", "The shift exceeds the gap that it corrects, so the strength of the absorption near the edge is uncertain. Where that absorption is strong, the index is uncertain too, even at long wavelengths. In a magnet one shift for all transitions is crude, and those within an ion's own shell, which colour many such crystals, are missing. With Pu, spin–orbit coupling could lower the edge by anything from almost nothing to about 1.2 eV, and no value from this spectrum is corrected for that. If p, d or f levels of Pu form a band edge, spin–orbit coupling mixes them, which can brighten a weak or forbidden transition, though not one that parity forbids. r²SCAN+rVV10 misplaces the f levels of La and Pu, so the transitions from or to them are unreliable.", "The remaining notes are on the crystal's structure and ground state.", "The ground state's moments on plutonium are the spins alone, without the orbital moments that spin–orbit coupling brings. The real moments on plutonium, and their order, may be quite different, or they may vanish.", "The magnetic order is undecided, since the lowest states are too close to rank with confidence. The spins lie 7.7 Å or more apart and hardly couple, so they would be paramagnetic at all but the lowest temperatures."]}, "run_times": {"this_property": ["HSE06 single point with band energies (18 atoms, 12 k-points, bands at 2 k-points, spin-polarised): 5.5 min on 16 vCPUs (Intel Xeon).", "HSE06 single point with band energies (18 atoms, 12 k-points, bands at 2 k-points, spin-polarised): 3.2 min on 32 vCPUs (Intel Xeon).", "PBEsol+U single point, 2 runs (18 atoms, 2×2×2 k-mesh, spin-polarised): 33 to 38 s each on 4 vCPUs (Intel Xeon).", "PBEsol+U search for the lowest filling of the orbitals (18 atoms, 2×2×2 k-mesh, spin-polarised, light settings): 64 s on 4 vCPUs (Intel Xeon).", "r²SCAN+rVV10 single point with independent-particle optics, 2 runs (18 atoms, 75 k-points, spin-polarised): 44 s (1 k-point for the optics, 80 empty bands) and 16 min (163 empty bands, k·p interpolation between the k-points) on 16 vCPUs (AMD EPYC).", "Together these used 7.8 vCPU-hours."]}}